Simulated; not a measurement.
{"formula": "Sc2FeRu5Si2", "space_group": "P4/mbm", "property": "Mössbauer parameters", "of": {"nucleus": "99Ru"}, "method": {"name": "r²SCAN", "program": "dft", "known_error": "In our tests its isomer shifts missed 11 measured ones by 0.06 mm/s on average, of a range of 1.9."}, "notes": ["The parameters are for atoms at rest. Velocities are for the γ ray of 89.4 keV. The coupling is eQVzz, for the excited level's tabulated quadrupole moment Q of +231 mb (Stone, IAEA, INDC(NDS)-0833, 2021). A site's number counts its element's sites in the structure's order.", "The hyperfine field rests on the calculated magnetic order, leaves out its orbital and dipolar parts, which can be as large, and isn't given as a value. In our tests on two oxides, with parallel spins, it was 0.9 and 2.9 times the measured one.", "The isomer shift is against Ru metal, from the density at the nucleus by a straight line that is fitted to the measured shifts of 11 sites. Four of those are complex ions, which we calculated in salts of our own choice. We haven't compared this nucleus's calculated couplings with measured ones.", "The gradients are those of the magnetic state, whose order, uneven filling of the orbitals or slight distortion can give a site a gradient or an asymmetry that the structure's symmetry forbids.", "Where the asymmetry is near 1, the signs and Vzz's axis say little.", "A range runs over a site's atoms, which the magnetic state makes differ.", "The remaining notes are on the crystal's structure and ground state.", "r²SCAN puts the magnetic metals Cr, Fe and Co too low in energy beside many of their compounds, so one that has been made can seem unstable, most of all where that element is among its competing phases.", "r²SCAN can give a metal moments that are too large, or that the real one lacks, and can choose the wrong order."], "values": {"sites": {"Ru1": {"isomer_shift_mm_per_s": -0.26, "quadrupole_coupling_mm_per_s": {"from": 0.48, "to": 0.51}, "Vzz_1e21_V_per_m2": {"from": 6.14, "to": 6.63}, "asymmetry": {"from": 0.36, "to": 0.58}, "Vzz_axis": "along c", "contact_hyperfine_field_T": null}, "Ru2": {"isomer_shift_mm_per_s": -0.29, "quadrupole_coupling_mm_per_s": {"from": -0.19, "to": -0.13}, "Vzz_1e21_V_per_m2": {"from": -2.41, "to": -1.7}, "asymmetry": {"from": 0.62, "to": 0.83}, "Vzz_axis": "at right angles to c", "contact_hyperfine_field_T": null}}, "mean_isomer_shift_mm_per_s": -0.28}, "structure": {"cell": {"a": 9.637, "c": 3.163}, "sites": [["Sc", "4g", 0.1712, 0.6712, 0], ["Fe", "2a", 0, 0, 0], ["Ru", "2c", 0, 0.5, 0.5], ["Ru", "8j", 0.0697, 0.2027, 0.5], ["Si", "4g", 0.3699, 0.8699, 0]], "relaxed_in": "r²SCAN", "starting_structure": "a calculated one from the Alexandria database"}, "ground_state": {"method": "r²SCAN", "program": "dft", "energy_above_hull_meV_per_atom": 19, "magnetic_order": "antiferromagnetic"}, "notes_on_the_results": {"notes": ["At Ru1 the calculation gives a contact hyperfine field of zero.", "At Ru2, a coarser mesh of k-points changes the quadrupole coupling by 0.04 mm/s.", "At Ru2 the calculation gives a contact hyperfine field of size 20.0 to 20.9 T.", "By Löwdin's projections, Ru1's d orbitals hold 7.59 electrons, and dxy + dx²−y² − (dxz + dyz)/2 − dz² is +0.15, with z along the axis of Vzz; Ru2's d orbitals hold 7.54 electrons, and dxy + dx²−y² − (dxz + dyz)/2 − dz² is −0.09, with z along the axis of Vzz. These counts move charge from anions to cations, so they compare only between sites with like neighbours, and to about 0.03 electron. A positive imbalance makes Vzz more positive, but uneven p orbitals, which aren't counted, often outweigh it."]}, "run_times": {"this_property": ["r²SCAN single point with electric field gradients, 2 runs (40 atoms, spin-polarised): 91 s (180 k-points) and 1.8 min (117 k-points) on 16 vCPUs (Intel Xeon).", "r²SCAN single point (40 atoms, 144 k-points, spin-polarised): 3.5 min on 16 vCPUs (Intel Xeon).", "Together these used 1.8 vCPU-hours."]}}